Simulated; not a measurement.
{"formula": "SnSO4", "space_group": "Pnma", "property": "point defect", "of": {"defect": "Sn vacancy"}, "method": {"name": "r²SCAN+rVV10 supercell at one k-point, searched from several starting structures in PBEsol, corrected for its size, and set against HSE06's band edges", "program": "VASP 6.6.1, with our DFT code for the band edges and the permittivity, and pydefect 0.10.1 for the correction"}, "notes": ["Charges from +2 to −2 were calculated, in a supercell of 96 atoms whose images lie 11.3 Å apart. There, at one mean-value k-point, away from Γ, VASP relaxed 31 defect structures with PBEsol, and then, with r²SCAN+rVV10, the best at each charge that the defect held. A relaxation stops, often at its first step in the second functional, once it is predicted to gain under 4 meV more in the first or 8 meV in the second, and that gain is counted. One that runs out of steps may have up to 50 meV left. The size correction (after Kumagai and Oba) uses a static permittivity of 11.1 to 19.0 by axis.", "The remaining notes are on the crystal's structure and ground state.", "The gap in r²SCAN+rVV10 is typically 20 to 30% too narrow, by our tests."], "caution": "Some of these results are doubtful; see the notes after them.", "values": {"stable_charges": null, "transition_levels": null, "formation_energy_with_fermi_level_at_valence_band_top_eV": null, "formation_energy_with_fermi_level_in_mid_gap_eV": null}, "structure": {"cell": {"a": 8.75, "b": 5.339, "c": 7.093}, "sites": [["Sn", "4c", 0.2153, 0.25, 0.2167], ["S", "4c", 0.0775, 0.25, 0.6767], ["O", "4c", 0.2014, 0.25, 0.5317], ["O", "4c", 0.4244, 0.25, 0.9036], ["O", "8d", 0.1002, 0.0229, 0.7963]], "relaxed_in": "r²SCAN+rVV10", "starting_structure": "a calculated one from the Materials Project"}, "ground_state": {"method": "r²SCAN+rVV10", "program": "our DFT code", "energy_above_hull_meV_per_atom": 54, "magnetic_order": "none"}, "notes_on_the_results": {"notes": ["The band edges are HSE06's, by our DFT code, 5.3 eV apart. Aligned by the mean electrostatic potential, HSE06's valence-band top lies 0.45 eV below r²SCAN+rVV10's, and its conduction-band bottom 0.37 eV above r²SCAN+rVV10's, whose gap is 4.44 eV with the supercell's settings. These values leave out spin–orbit coupling, which narrows the ground state's gap by 0.04 eV. Unless it is said below, a deep level stays put while those edges move, so its depth changes by that edge's shift.", "The defect's levels aren't settled, since at a charge of +2 and +1 the whole cell rearranged. Started from the same rearrangement, the perfect supercell gains nothing that matters in PBEsol, so the rearrangement is the defect's own, and reaches too far for this cell.", "The study goes on without counting those runs of the defect, so none of the numbers below is settled. That leaves no calculated state at a charge of +2 and +1, though one there may be stable. It may lie far lower, so any formation energy below may be far too high, and any charge beyond those that were calculated is a guess. As the Fermi level rises through the gap, the defect's charge goes from 0 to −1, then −2. (0/−1) isn't settled: at a charge of 0, a further hole may well be held like the one before it, but this method can't show by how much. (−1/−2) lies 1.69 eV above the valence-band top and 3.58 eV below the conduction-band bottom: its hole traps itself on a single Sn (one with 5 O neighbours). That comes from the closed shell's own orbital, counted from the band edge, which avoids the self-interaction that spreads such a carrier. This level moves with that edge, so HSE06's shift is no part of its depth. It isn't known whether the defect can turn positive.", "At a charge of −2, its 3 nearest O (at first 2.24 Å away) move by 0.1 to 0.3 Å outwards. At a charge of −1 the defect has the trapped hole. 55% of its orbital is on one Sn, with 29% in all on four O nearby. The Sn's 5 bonds to O, of 2.26 to 2.55 Å, shorten by between 0.18 and 0.31 Å. The Sn moves 0.20 Å relative to those neighbours.", "Formation energy, not settled: −1.23 eV with the Fermi level in mid-gap (2.25 eV or less at the valence-band top and −6.50 eV at the conduction-band bottom), under the conditions of growth that favour the defect most, with a chemical potential, counted from the element at 0 K, of −2.30 eV for Sn, in equilibrium with elemental S, solid SnO₂ from the Materials Project and solid Sn(SO₄)₂ from the Materials Project. Where the energy is below zero, the defect would form until it had moved the Fermi level. These energies put the crystal 54 meV per atom above its competing phases of other formulas, so it is taken as level with them, which narrows the chemical potentials' range or fixes them.", "At a charge of −1 the defect can capture an electron from the conduction-band bottom, which frees 3.58 eV. Its luminescence isn't settled, since its levels aren't, so these numbers are only for information. The atoms then move, by 4.7 amu^½ Å in mass-weighted distance, and give 1.58 eV to phonons, so the emission peaks at 2.00 eV. Of that relaxation, 0.43 eV is the correction for the cell's size, mostly for the ions' polarisation beyond it. The motion and its forces are only those within the cell. By the forces that set off that motion, the phonons' mean energy is 69 meV, and so the Huang–Rhys factor is 23. That makes the band 0.78 eV wide at half its height in the cold, and 0.83 eV at 300 K. The two states' parabolas cross 0.63 eV up, which is the classical barrier to capture without light. Any error in HSE06's gap passes into these energies.", "At a charge of +2, +1 and 0 at least one starting structure didn't settle, or rearranged the whole cell, and is left out. At a charge of 0 or above, the vacancy's holes can bond the anions around it in many ways. So further starting structures brought those anions together, or moved one towards the empty site. The most promising new structures, if any, were also relaxed in r²SCAN+rVV10, and count where it finds them clearly lower. A still lower one isn't ruled out.", "These further numbers aren't settled. States at a charge of +2 and +1 aren't counted, since the whole cell rearranged. A state at a charge of 0 isn't counted, since this method can't put a further, loosely held hole on the same footing as the trapped first one. If they are counted, then by r²SCAN+rVV10's own states, at +2, +1, 0, −1 and −2, without the trapped one, (+2/0) lies 1.22 eV above the valence-band top, (0/−2) lies 1.28 eV above the valence-band top, the metastable (0/−1) lies 1.44 eV above the valence-band top and the uncounted state at a charge of +1 misses being stable by 0.62 eV.", "The remaining notes are on the crystal's structure and ground state.", "The crystal's relaxation began in space group P2_1/c with 24 atoms in the primitive cell, and ended within 0.03 Å of the higher symmetry of space group Pnma."], "on_the_method": {"known_error": "This sort of defect wasn't checked systematically, but donors' levels deeper than 0.1 eV were 0.4 eV from measured ones on average, and anion vacancies' 0.6 eV; formation energies were 0.5 eV off for Schottky and Frenkel pairs, nearly all in halides, and a like calculation of neutral oxygen vacancies was 0.8 eV off."}}, "run_times": {"this_property": ["Our DFT code, r²SCAN single point (24 atoms, 36 k-points): 13 s on 4 vCPUs (AMD EPYC).", "Our DFT code, r²SCAN single point (24 atoms, 120 k-points): 11 s on 16 vCPUs (AMD EPYC).", "Our DFT code, r²SCAN single point with band energies, 2 runs (24 atoms, 36 k-points): 8 s (bands at 32 k-points) and 13 s (bands at 75 k-points) on 16 vCPUs (AMD EPYC).", "Our DFT code, HSE06 single point with band energies (24 atoms, 24 k-points, bands at 2 k-points): 88 s on 16 vCPUs (AMD EPYC).", "Our DFT code, r²SCAN single point with band energies (24 atoms, 72 k-points, bands at 4 k-points): 9 s on 16 vCPUs (AMD EPYC).", "Our DFT code, r²SCAN DFPT Γ-point phonons, permittivity and Born charges with their ground state (24 atoms, 36 k-points, further k-points of its own for the field's response): 69 s on 16 vCPUs (AMD EPYC).", "pydefect, finite-size charge corrections, 38 runs: 2 to 5 s each on 4 vCPUs, summing to 99 s.", "Its runs, timed or not, include those on the perfect crystal, and any on an element, but not those behind its hull of competing phases."]}}